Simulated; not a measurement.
{"formula": "Li5GaO4", "space_group": "Pmmn", "property": "refractive index and optical absorption", "method": {"name": "r²SCAN by independent particles, moved to HSE06's gap, without excitons, local fields, phonons or spin–orbit coupling", "program": "dft", "known_error": "In our tests on 54 crystals with direct gaps over 1.2 eV, it missed the refractive index measured below the gap by 3% on average, while Abbe numbers were about a quarter too high, and absorption near the edge was often only half the measured."}, "notes": ["The remaining notes are on the crystal's structure and ground state.", "The gap in r²SCAN is typically 20 to 30% too narrow, by our tests."], "caution": "The crystal's structure or ground state is in some doubt; see the notes after the results.", "structure": {"origin_choice": 2, "cell": {"a": 6.333, "b": 6.494, "c": 4.634}, "sites": [["Li", "2a", 0.25, 0.25, 0.2123], ["Li", "8g", 0.01, 0.5522, 0.2528], ["Ga", "2b", 0.25, 0.75, 0.7729], ["O", "4e", 0.25, 0.5098, 0.9911], ["O", "4f", 0.5048, 0.25, 0.4408]], "relaxed_in": "r²SCAN", "starting_structure": "a guess, made by putting other elements into another crystal's structure, and relaxing or resizing it with learned potentials"}, "values": {"refractive_index_at_long_wavelengths": 1.65, "electronic_permittivity": 2.73, "refractive_index_at_589_nm": 1.67, "refractive_index_at_589_nm_by_polarisation": {"along a": 1.67, "along b": 1.69, "along c": 1.66}, "birefringence_at_long_wavelengths": 0.033, "birefringence_at_589_nm": 0.036, "abbe_number": 47, "onset_of_direct_absorption_at_1_per_μm_eV": 5.81, "onset_above_band_gap_eV": 0.04, "onset_of_direct_absorption_at_10_per_μm_eV": 6.22, "direct_absorption_at_589_nm_per_μm": 0, "efficiency_of_an_ideal_solar_cell_0.5_μm_thick_by_direct_absorption_percent": 0.0}, "ground_state": {"method": "r²SCAN", "program": "dft", "energy_above_hull_meV_per_atom": 11, "magnetic_order": "none"}, "notes_on_the_results": {"notes": ["Every transition is moved up by 1.07 eV, which makes the least direct gap 5.77 eV, as in HSE06. That is also its band gap.", "The transition across r²SCAN's least direct gap, at Γ, is allowed: its Kane energy 2|p|²/m is 2.10 eV, as a mean over polarisations (6.3 along a, 0.00 along b and 0.00 along c). Another strong transition lies only 0.13 eV higher, and isn't counted.", "Some polarisation reaches 1 per μm at 5.77 eV, and at 5.90 eV all of them do, a spread of 0.12 eV. By axis, it is first reached at 5.77 eV along a, 5.90 eV along b and 5.89 eV along c.", "Up to 13 eV, the mean ε₂, smoothed by 0.1 eV, has peaks of 2.4 at 8.3 eV and 3.3 at 9.9 eV.", "The onsets share the error of HSE06's gap. In our tests on crystals other than halides to which it gave 4 to 6 eV, HSE06 missed 14 measured band gaps by 0.4 eV on average, nearly always too narrow, and 28 edges of absorption by as much, either way.", "The remaining notes are on the crystal's structure and ground state.", "The crystal lies 11 meV per atom above another structure of this formula, a measured one (COD 1528895) in space group Pbca."]}, "run_times": {"this_property": ["HSE06 single point with band energies (20 atoms, 36 k-points, bands at 5 k-points): 15 s on 16 vCPUs (Intel Xeon).", "r²SCAN single point with independent-particle optics (20 atoms, 90 k-points, 45-point k-mesh for the optics, 100 bands, k·p interpolation between the k-points): 48 s on 4 vCPUs (Intel Xeon).", "r²SCAN single point with independent-particle optics (20 atoms, 90 k-points, 1 k-point for the optics, 33 empty bands): 16 s on 4 vCPUs (Intel Xeon).", "Together these used 8.3 vCPU-minutes."]}}